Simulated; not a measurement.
{"formula": "CsSbSe2", "space_group": "P2_1/c", "property": "relaxed structure and ground state", "method": {"name": "PBEsol", "program": "dft", "in_general": "The crystal is relaxed with density functional theory in a plane-wave PAW code, using PBEsol, a GGA functional, with spin. DFT starts from a learned potential's guess (PET-MAD or PET-OMat) where that lies near the starting structure, and from the starting structure too where the guess goes far. A few collinear magnetic orders are tried wherever a moment survives, and the relaxation keeps the starting symmetry unless such an order lowers it. All this is at 0 K, for perfectly ordered crystals, without zero-point energy, spin–orbit coupling, a Hubbard U or long-range dispersion forces."}, "structure": {"cell": {"a": 7.579, "b": 10.077, "c": 7.428, "beta": 102.35}, "sites": [["Cs", "4e", 0.1576, 0.5592, 0.2843], ["Sb", "4e", 0.4156, 0.1696, 0.3685], ["Se", "4e", 0.1761, 0.2497, 0.0439], ["Se", "4e", 0.3318, 0.5745, 0.7938]], "relaxed_in": "PBEsol", "starting_structure": "a measured one from the Crystallography Open Database", "before_relaxation": {"space_group": "P2_1/c", "cell": {"a": 15.47, "b": 10.161, "c": 7.422, "beta": 102.07}, "sites": [["Cs", "4e", 0.1638, 0.061, 0.2057], ["Cs", "4e", 0.3268, 0.5705, 0.2808], ["Sb", "4e", 0.0443, 0.6689, 0.1373], ["Sb", "4e", 0.4498, 0.1643, 0.3532], ["Se", "4e", 0.0854, 0.0627, 0.7108], ["Se", "4e", 0.1523, 0.7426, 0.9416], ["Se", "4e", 0.3315, 0.2482, 0.0303], ["Se", "4e", 0.4061, 0.5771, 0.8084]]}}, "values": {"volume_Å3_per_atom": 34.64, "density_g_per_cm3": 4.95, "formation_energy_eV_per_atom": -0.7, "band_gap_eV": 1.12, "least_direct_gap_eV": 1.42, "magnetic_order": "none"}, "measured": ["Measured at an unlisted temperature: a = 15.470 Å, b = 10.161 Å, c = 7.422 Å and β = 77.93° (Doklady Akademii Nauk SSSR 252, 872, 1980; COD 1540205). The relaxed volume is 2.9% smaller. The relaxed crystal is more symmetric than the measured one: its cell's shape differs by strains of up to 1.2%, and its atoms are displaced by up to 0.21 Å. The measured crystal has twice as many atoms in its primitive cell."], "notes_on_the_results": {"notes": ["Relaxed CsSbSe₂: space group P2_1/c, 16 atoms in the primitive cell, 34.64 Å³ per atom, 4.95 g/cm³", "The crystal began in space group P2_1/c with 32 atoms in the primitive cell, and ended within 0.03 Å of this higher symmetry.", "Neighbours: Cs has 9 Se at 3.61 to 4.25 Å and 1 Sb at 3.81 Å. Sb has 4 Se at 2.57 to 2.97 Å [SbSe₄, with angles of 87 to 178°]. Se1 has 2 Sb at 2.58 and 2.81 Å (97° apart) and 4 Cs at 3.61 to 3.66 Å. Se2 has 2 Sb at 2.57 and 2.97 Å (92° apart) and 5 Cs at 3.74 to 4.25 Å.", "DFT ends in this structure both from the starting structure and from a learned potential's guess.", "Formation energy: −0.700 eV per atom, from bcc Cs (space group Im-3m), rhombohedral Sb (space group R-3m) and trigonal Se (space group P3_121).", "Magnetism: no moments survive from a start with parallel spins.", "Band gap (PBEsol): 1.12 eV, indirect, from a point near k = (0.01, 0, −0.39) to the zone-boundary point k = (0.5, 0, 0). The least direct gap is 1.42 eV, at the zone-boundary point k = (0.5, 0, 0). Here k is in the reciprocal axes of the conventional cell."]}, "run_times": {"this_calculation": ["The learned potential PET-MAD, first guess at the structure, which DFT may not use (32 atoms): 12 s on 4 vCPUs (AMD EPYC).", "PBEsol single point, 3 runs (32 atoms): from 16 s (12 k-points, spin-polarised) to 20 s (36 k-points) on 16 vCPUs, summing to 52 s.", "PBEsol single point, 2 runs (16 atoms): 13 s (20 k-points, spin-polarised) and 16 s (72 k-points) on 4 vCPUs (AMD EPYC).", "PBEsol relaxation, 3 runs (32 atoms): from 19 s (12 k-points, 2 steps) to 49 s (12 k-points, 10 steps) on 16 vCPUs (Intel Xeon), summing to 1.7 min.", "PBEsol relaxation (16 atoms, 20 k-points, 5 steps): 15 s on 4 vCPUs (AMD EPYC).", "PBEsol single point with band energies (16 atoms, 20 k-points, bands at 71 k-points): 21 s on 16 vCPUs (Intel Xeon).", "PBEsol single point with band energies (16 atoms, 20 k-points, bands at 28 k-points): 15 s on 4 vCPUs (AMD EPYC).", "Together these used 51 vCPU-minutes."]}}